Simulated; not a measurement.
{"formula": "Y5Ag2Sb", "space_group": "I4/mcm", "property": "orbital make-up of the electronic states", "method": {"name": "r²SCAN, with Löwdin's projections of the states", "program": "our DFT code", "known_error": "In our tests on 61 crystals, our DFT code and VASP agreed within 0.05 eV on a centre and 1 point on a share nine times in ten, but another choice of orbitals often changes a share by 10 to 60% of itself, and typically moves a centre by 0.1 eV, or by 0.3 for an early metal's d and 0.7 for a metal's p."}, "notes": ["Our DFT code projects the states on free atoms' orbitals, made orthogonal by Löwdin's method, and our own script averages over energy, so counts and shares are approximate.", "A shell's centre is the mean energy of the middle 80% of its filled states, over all its element's atoms, and its marks are the means around their 10% and 90% points. Its count includes its share of the bonds, so a formally empty shell has one too.", "Energies are from the Fermi level, and states are counted down to −12 eV, or −17 for Y 4d, Sb 5s and Sb 5p. A shell may have gaps between its marks, so its centre is a mean and needn't be a level. Weight in a distant band can pull a mark far out, and the centre too.", "Densities of states are of both spins, and are converged to about 5%, except beside narrow peaks and in dips. Those at the Fermi level are averaged over about 0.1 eV, so beside a steep edge they take in its tail.", "The rest of the states lies in shells that aren't named, such as most elements' outer s, or in no orbital, as between the atoms. Most metals' empty p shells aren't projected on, so their neighbours' counts and shares take in part of that weight.", "The d shell of Y is wide enough to take in part of the neighbours' states, so its weight in the filled states and at the Fermi level can be too high.", "These states are calculated without spin–orbit coupling, which would split Sb 5p."], "structure": {"cell": {"a": 8.094, "c": 13.136}, "sites": [["Y", "4c", 0, 0, 0], ["Y", "16l", 0.1554, 0.6554, 0.1466], ["Ag", "8h", 0.3663, 0.8663, 0], ["Sb", "4a", 0, 0, 0.25]], "relaxed_in": "r²SCAN", "starting_structure": "a calculated one from the Alexandria database"}, "values": {"filled_shells": {"Y 4d": {"electrons_per_atom": 2.1, "centre_eV": -1.52, "lower_mark_eV": -4.7, "upper_mark_eV": -0.2}, "Ag 4d": {"electrons_per_atom": 9.7, "centre_eV": -5.32, "lower_mark_eV": -5.7, "upper_mark_eV": -5.0}, "Sb 5s": {"electrons_per_atom": 1.5, "centre_eV": -9.8, "lower_mark_eV": -9.9, "upper_mark_eV": -8.4}, "Sb 5p": {"electrons_per_atom": 3.9, "centre_eV": -3.09, "lower_mark_eV": -4.2, "upper_mark_eV": -1.6}}, "states_at_the_fermi_level_per_eV_per_atom": 0.85, "mean_states_per_eV_per_atom_in_ranges_from_the_fermi_level": {"−1.5 to 0 eV": 0.76, "−0.3 to 0 eV": 0.93, "0 to 0.3 eV": 0.7, "0 to 1.5 eV": 1.06}, "shares_at_the_fermi_level_percent": {"Y 4d": 77, "Ag 4d": 2, "Sb 5p": 2, "the rest": 19}, "states_at_the_fermi_level_per_eV_per_atom_of_its_element": {"Y 4d": 1.05, "Ag 4d": 0.062, "Sb 5s": 0.016, "Sb 5p": 0.1}}, "ground_state": {"method": "r²SCAN", "program": "our DFT code", "energy_above_hull_meV_per_atom": 17, "magnetic_order": "none"}, "notes_on_the_results": {"notes": ["Within 1.5 eV of the Fermi level the density of states, per eV and atom and averaged over about 0.1 eV, is highest (1.70) at +0.75 eV. It stays above half of that from +0.43 to +1.13 eV. Within 1.5 eV of the Fermi level it is lowest (0.45) at the lower end of that range."]}, "run_times": {"this_property": ["Our DFT code, r²SCAN single point with density of states (16 atoms, 6×6×6 k-mesh, 10×10×10 k-mesh for the density of states): 52 s on 16 vCPUs (Intel Xeon)."]}}